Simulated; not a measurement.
{"formula": "USi2", "space_group": "I4_1/amd", "property": "relaxed structure and formation energy", "method": {"name": "r²SCAN", "program": "dft", "known_error": "On compounds of Pa to Cm in our tests, with or without rVV10, it missed over 50 measured formation enthalpies by 0.07 to 0.08 eV per atom and 147 volumes by 2.2% on average."}, "notes": ["A learned potential took the relaxation's first steps, and DFT finished it. No distortion of lower symmetry was looked for, except any that an order of spins or orbitals brings, so the crystal may be unstable against one.", "The values with spin–orbit coupling rest on a further run, with no atom moved and the spins started along c. All the others leave it out. With Pa to Cm we haven't tested the coupling's effect on the formation energy against measurement, and it can differ much between functionals and between programs.", "The hull is built from a list of measured and predicted phases of these elements, in the same method. Most of those were relaxed by a learned potential and then loosely by DFT, which in a few left the potential's cell as it was.", "In our tests the cohesive energies of Th to Cm missed by up to 1 eV per atom.", "The states at the Fermi level are averaged over about 0.1 eV.", "The formation energy is relative to α-U and diamond Si.", "A real form can lie above another if it is made at high pressure or temperature. DFT can also misrank two forms, as r²SCAN puts rutile above anatase, and hcp Co above bcc.", "A partly filled 5f shell has several states in r²SCAN, and a calculation can end in one that is up to 0.1 eV per atom above the lowest, with another gap and another ranking of the magnetic orders. In our tests, r²SCAN's volumes for metals with moments on uranium ran from 4% too small to 7% too large.", "The moments on uranium are the spins alone, without the orbital moment, which opposes the spin and is usually as large or larger. The real moments on uranium, and their order, may be quite different, and in many such metals they vanish.", "Uranium has no stable isotope, so this crystal is radioactive.", "DFT can miss strong correlation in the 5f bands of uranium, so the real states at the Fermi level may be quite different.", "r²SCAN can give a metal moments that are too large, or that the real one lacks, and can choose the wrong order."], "caution": "Some of these results are doubtful; see the notes after them.", "values": {"formation_energy_eV_per_atom": -0.416, "energy_above_hull_meV_per_atom": 11, "cohesive_energy_eV_per_atom": 5.35, "band_gap_eV": 0.0, "states_at_fermi_level_per_eV_per_atom": 0.68, "unenhanced_sommerfeld_coefficient_mJ_per_K2_per_mol_of_atoms": 1.61, "density_g_per_cm3": 8.71, "volume_Å3_per_atom": 18.71, "magnetic_order": "antiferromagnetic", "kind_of_order_is_decided_in_this_method": false, "net_moment_μB_per_formula_unit": 0.0, "formation_energy_with_spin_orbit_eV_per_atom": -0.431, "band_gap_with_spin_orbit_eV": 0.0, "states_at_fermi_level_with_spin_orbit_per_eV_per_atom": 0.72, "dimensions_of_bonding": 3, "is_polar": false, "nearest_neighbours_Å": {"Si–Si": 2.33, "U–Si": 3.03}, "neighbours": {"U": "12 Si (8 at 3.03 and 4 at 3.12 Å)", "Si": "3 Si (2 at 2.33 and 1 at 2.36 Å) and 6 U (4 at 3.03 and 2 at 3.12 Å)"}, "shortest_distances_of_other_pairs_Å": {"U–U": 3.95}, "lowest_mixture_of_other_formulas": [{"formula": "U3Si5", "space_group": "P-62m", "share_of_atoms": 0.667, "formation_energy_eV_per_atom": -0.441, "structure_is_from": "our own calculations"}, {"formula": "USi3", "space_group": "Pm-3m", "share_of_atoms": 0.333, "formation_energy_eV_per_atom": -0.307, "structure_is_from": "the Materials Project"}], "energy_above_that_mixture_meV_per_atom": -20}, "measured": ["Measured: density 8.98 g/cm³ (α (θ), tetragonal).", "Measured: density 8.98 g/cm³ (body-centred tetragonal, theoretical density).", "Measured: formation enthalpy -131 kJ/mol (direct-reaction calorimetry).", "Measured: formation enthalpy -128.1 kJ/mol (tellurium reaction calorimetry).", "Measured: formation enthalpy -131 kJ/mol, or -0.451 eV/atom (direct-reaction calorimetry).", "Measured: volume 18.14 Å³/atom (diffraction)."], "structure": {"origin_choice": 2, "cell": {"a": 3.949, "c": 14.396}, "sites": [["U", "4a", 0, 0.75, 0.125], ["Si", "8e", 0, 0.25, 0.2929]], "relaxed_in": "r²SCAN", "before_relaxation": {"source": "a calculated one from the Materials Project", "left_out_as_compressed": true, "compared_with": "the relaxed cell, which is over 3% larger"}}, "notes_on_the_results": {"notes": ["The crystal lies 11 meV per atom above another structure of this formula, a measured one (COD 1539905) in space group P6/mmm. That structure has a formation energy of −0.427 eV per atom and 18.6 Å³ per atom, and is listed with 3 atoms in its primitive cell. On its own mesh of k-points, that structure's gap is zero in r²SCAN.", "The relaxed crystal is itself among the listed phases, one from the Materials Project, and the Materials Project or the COD lists a sample in its space group.", "The magnetic order is undecided, since the lowest states are too close to rank with confidence.", "In its magnetic order, a distortion strains the crystal by up to 1.1% and shifts atoms by up to 0.02 Å, which is averaged out in the structure that is given."]}, "run_times": {"relaxation_and_ground_state": ["r²SCAN single point, 8 runs (6 atoms): from 6 s (400 k-points, light settings) to 37 s (800 k-points, spin-polarised) on 4 vCPUs (AMD EPYC), summing to 2.5 min.", "r²SCAN single point, 11 runs (spin-polarised): from 20 s (12 atoms, 288 k-points, light settings) to 5.5 min (24 atoms, 288 k-points) on 16 vCPUs, summing to 26 min.", "r²SCAN relaxation, 5 runs (spin-polarised): from 28 s (6 atoms, 400 k-points, 6 steps) to 6.2 min (24 atoms, 96 k-points, 8 steps) on 16 vCPUs (AMD EPYC), summing to 17 min.", "r²SCAN single point with band energies (24 atoms, 288 k-points, bands at 168 k-points, spin-polarised): 5.1 min on 16 vCPUs (AMD EPYC).", "r²SCAN single point with density of states (24 atoms, 50 k-points, 400-point k-mesh for the density of states, spin-polarised): 91 s on 16 vCPUs (AMD EPYC).", "r²SCAN+SOC single point with density of states (24 atoms, 50 k-points, 400-point k-mesh for the density of states): 40 min on 16 vCPUs (Intel Xeon).", "Together these used 24 vCPU-hours."]}}